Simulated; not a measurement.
{"material": "amorphous In₆₁Ge₂₅Zr₁₄ oxide", "nominal_atomic_percent": {"Ge": 9.28, "In": 22.63, "O": 62.89, "Zr": 5.19}, "how_its_cells_were_made": "The learned potential PET-MAD-S 1.6 cooled 6 melts of about 97 atoms (starting temperature 3500 to 4100 K) at 77 to 89 K/ps, with its pressure corrected to DFT's, to 45% of their starting temperature, and then to 300 K in a few ps. VASP, in r²SCAN+rVV10 without spin, then relaxed each glass's atoms and volume at 0 K. Springs kept the hot anions from pairing. So fast a quench leaves more disorder than a real glass has, and the composition may really crystallise or unmix.", "cells": 6, "density": {"method": "The volume that VASP's r²SCAN+rVV10 gave after the learned potential's quench.", "known_error": "It was 4% from the measured density (root mean square) in 45 oxide glasses and dense films.", "g_per_cm3": 6.08}, "thermal_conductivity": {"method": "Calculated by the harmonic theory of Allen and Feldman, in r²SCAN+rVV10 without spin, by our plane-wave PAW DFT code. That relaxed each cell's atoms again at its volume, to 0.003 eV/Å, and found its force constants by perturbation theory, at 500 eV and Γ. They were interpolated to 4×4×4 wavevectors, with the long-ranged forces of the Born charges. A mode's diffusivity sums its couplings to the others by the heat flux, and we gave that sum's delta function a Gaussian's standard deviation of 1.1 meV, which is four spacings of the lower half of the modes. The modes have Bose–Einstein statistics, and the structure is frozen at every temperature. Anharmonicity, the long free paths of sound waves, any electrons' heat and a film's interfaces are left out.", "known_error": "It usually reads low, and it failed its check on films. For about 55 bulk oxide glasses at room temperature, it gave a median 0.8 of the measured value, and 0.65 to 1.1 for eight in ten. About a quarter of those were measured as diffusivities, which we multiplied by our own heat capacities. For 19 oxide and nitride films the median was 0.8 too, but that range was 0.5 to 1.6, and it predicted the changes between one laboratory's films no better than assuming none. In–Zn and In–Ga–Zn oxides read 0.45 to 0.75, and no oxide of Hf or Zr could be checked. Other temperatures are nearly unchecked, and the cold values can be much lower still, as Si₃N₄'s was at 100 K.", "numerical_tests": "In tests on three to fourteen oxide cells each, other k-points, a higher cutoff or HSE06 moved the value at 300 K by under 2%. Twice the atoms moved Al₂O₃'s by 2%, and SiO₂'s by −1 ± 8%. VASP's force constants, with our own sum, agreed within 3% in two cells.", "cautions": ["Some of these results are doubtful; see the notes after them."], "at_300_k_w_per_m_k": 0.758, "its_standard_error_over_the_cells": 0.02, "by_cell_at_300_k_w_per_m_k": {"1": 0.789, "2": 0.789, "3": 0.714, "4": 0.725, "5": 0.826, "6": 0.706}, "thermal_diffusivity_at_300_k_mm2_per_s": 0.31, "by_temperature_w_per_m_k": {"100 K": 0.428, "150 K": 0.562, "200 K": 0.653, "250 K": 0.715, "300 K": 0.758, "400 K": 0.811, "500 K": 0.84, "600 K": 0.857}, "notes_on_the_results": {"cautions": ["In cell 1, some interpolated modes away from Γ are imaginary, and are left out."]}}, "minimum_thermal_conductivity": {"method": "Cahill and Pohl's formula, for comparison, with the speeds of sound from Voigt's averages of VASP's r²SCAN+rVV10 elastic constants. For those a learned potential proposed how the ions follow a strain.", "known_error": "For about 75 oxides and nitrides, the value at 300 K was a median 1.0 times the measured one, and 0.7 to 1.6 for eight in ten. Such cells' Young's moduli average about a fifth under the measured ones, so the speeds are probably a tenth low.", "longitudinal_and_transverse_speeds_km_per_s": [4.89, 2.5], "at_300_k_w_per_m_k": 0.9, "at_high_temperature_w_per_m_k": 1.0}, "thermodynamics": {"method": "Our harmonic sums over the same r²SCAN+rVV10 modes of our DFT code, at constant volume.", "known_error": "They weren't checked against measurements. They leave out anharmonicity, expansion, the glass transition and the configurational entropy.", "heat_capacity_j_per_g_k": {"100 K": 0.177, "150 K": 0.259, "200 K": 0.321, "250 K": 0.367, "300 K": 0.401, "400 K": 0.445, "500 K": 0.47, "600 K": 0.485}, "vibrational_entropy_at_300_k_j_per_k_and_mole_of_atoms": 21.0, "zero_point_energy_mev_per_atom": 66.3}, "vibrations": {"method": "Our sums over the same harmonic r²SCAN+rVV10 modes and Allen–Feldman diffusivities of our DFT code, with the cells pooled. A participation ratio is 1 where all atoms share a mode's energy equally.", "known_error": "They weren't checked against measurements. In four cells of various glasses, VASP's wavenumbers agreed within about 5 cm⁻¹ (root mean square). So small a cell describes the lowest band poorly, and overstates a localised mode's participation ratio.", "columns": ["per cent of the modes", "their mean diffusivity in mm²/s", "per cent of the conductivity at 300 K", "their mean participation ratio at Γ", "per cent of the infrared intensity at Γ, by the Born charges of every cell"], "by_wavenumber_per_cm": {"0 to 50": [1.8, 0.839, 6.5, 0.17, 0.2], "50 to 100": [8.7, 0.477, 17.2, 0.27, 1.2], "100 to 150": [10.9, 0.417, 18.5, 0.33, 2.3], "150 to 200": [9.8, 0.367, 14.3, 0.39, 4.4], "200 to 250": [8.9, 0.286, 9.8, 0.4, 5.8], "250 to 300": [8.0, 0.23, 6.7, 0.37, 6.5], "300 to 350": [7.0, 0.212, 5.1, 0.33, 8.7], "350 to 400": [5.8, 0.22, 4.1, 0.29, 11.3], "400 to 450": [6.3, 0.231, 4.4, 0.27, 11.4], "450 to 500": [6.2, 0.237, 4.1, 0.26, 11.8], "500 to 550": [5.4, 0.241, 3.3, 0.23, 9.0], "550 to 600": [4.5, 0.216, 2.2, 0.18, 4.6], "600 to 650": [3.4, 0.153, 1.1, 0.12, 4.2], "650 to 700": [3.7, 0.157, 1.1, 0.12, 5.4], "700 to 750": [3.4, 0.137, 0.8, 0.12, 5.3], "750 to 800": [3.1, 0.108, 0.5, 0.09, 3.4], "800 to 850": [2.2, 0.061, 0.2, 0.05, 2.2], "850 to 900": [0.6, 0.049, 0.0, 0.03, 1.2], "900 to 950": [0.3, 0.034, 0.0, 0.02, 0.8], "950 to 1000": [0.1, 0.025, 0.0, 0.01, 0.2]}}, "dielectric_response": {"method": "Perturbation theory in r²SCAN+rVV10 by our DFT code, on a shifted 2×2×2 mesh, with the ions' part from the harmonic modes at Γ. One soft mode can dominate that part in a cell, so these are medians over every cell.", "known_error": "These weren't themselves checked against measurements. In 356 oxide cells both constants were a median 2% above those of a method in VASP, whose static constant erred by about 25% against measured oxides. That one was 1.6 to 1.8 times too high for five of nine films with much La or Zr, and only 0.4 to 0.6 of the four highest measured constants, those of Nb₂O₅, SrTa₂O₆, LaLuO₃ and a bismuth borate.", "electronic_dielectric_constant": 4.1, "static_dielectric_constant": 15.7, "mean_born_charges_e": {"Ge": 3.5, "In": 3.34, "O": -2.13, "Zr": 4.96}}, "run_times": ["r²SCAN+rVV10 relaxation, perturbation theory with a field and Allen–Feldman sums in our DFT code, 6 runs (97 atoms): 572 to 656 s each on 16 vCPUs (AMD EPYC)."]}